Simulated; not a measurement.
{"formula": "LuNiAl", "space_group": "P-62m", "property": "phonon-limited electrical resistivity", "method": {"name": "Harmonic phonons and their coupling to the electrons by linear response in r²SCAN, without spin–orbit coupling, and then the Boltzmann equation, whose result our own script scales to the converged plasma energy", "program": "dft", "known_error": "In our tests it gave 0.35 to 1.6 times the measured resistivities of 37 compounds, and typically 0.85 times."}, "notes": ["The mesh of phonons stands for a supercell 11 Å wide. The electrons' smearing of 0.4 eV, with which the phonons were calculated, can hide a weak charge-density wave. For the sums over the Fermi surface, the phonons and their coupling were interpolated onto a much denser mesh.", "The resistivity that is given without an axis is the inverse of the conductivity's mean over directions, the mean free path is a mean too, and the plasma energy a root mean square.", "In our tests on 20 superconductors, λ in r²SCAN was typically 1.5 times the value inferred from experiment.", "The remaining notes are on the crystal's structure and ground state.", "A real form can lie above another if it is made at high pressure or temperature. DFT can also misrank two forms, as r²SCAN puts rutile above anatase, and hcp Co above bcc."], "caution": "Some of these results are doubtful; see the notes after them.", "structure": {"cell": {"a": 6.859, "c": 3.752}, "sites": [["Lu", "3f", 0.4158, 0, 0], ["Ni", "1a", 0, 0, 0], ["Ni", "2d", "1/3", "2/3", 0.5], ["Al", "3g", 0.761, 0, 0.5]], "relaxed_in": "r²SCAN", "starting_structure": "a calculated one from the Materials Project"}, "values": {"resistivity_300K_microohm_cm": 27, "resistivity_by_axis_300K_microohm_cm": {"a": 40, "c": 16}, "resistivity_rise_300K_percent_per_K": 0.36, "resistivity_77K_microohm_cm": 4.7, "resistivity_of_8nm_wire_along_best_of_three_axes_300K_microohm_cm": 19, "current_weighted_mean_free_path_300K_nm": 4.7, "drude_lifetime_300K_fs": 9.1, "electronic_thermal_conductivity_by_wiedemann_franz_300K_W_per_m_K": 27, "plasma_energy_eV": 4.4, "plasma_energy_by_axis_eV": {"a": 3.7, "c": 5.7}, "root_mean_square_fermi_speed_1e6_m_per_s": 0.46, "states_of_both_spins_at_fermi_level_per_eV_per_atom": 0.62, "electron_phonon_coupling_lambda": 0.41, "transport_electron_phonon_coupling": 0.46, "phonon_energy_below_which_half_of_the_transport_coupling_lies_meV": 13, "phonon_energy_below_which_half_of_the_resistivity_at_77K_lies_meV": 11}, "ground_state": {"method": "r²SCAN", "program": "dft", "energy_above_hull_meV_per_atom": 11, "magnetic_order": "none"}, "notes_on_the_results": {"notes": ["The density of states is averaged over much less than 0.1 eV, and a mean over that range differs from it.", "In μΩ cm, the resistivity is 1207 times the transport coupling, λ_tr, over the square of the plasma energy in eV, times 0.96 for how fully 300 K excites the phonons, and times 1.00 for the rest: the current favours the states that scatter least, and the bands change within kT of the Fermi level. The rise with temperature and the value at 77 K are by Ziman's formula, which at 77 K lay 10 to 80% above the full Boltzmann equation in our tests.", "The wire is a square one along c, the best of three directions at right angles, whose walls scatter every electron diffusely. Wires in other directions may differ: in our two tests on cubic metals, they gave up to 7% more in NiAl, and about twice as much in ReO₃.", "The mean free path isn't scaled to the converged plasma energy, and its convergence with the mesh for the Fermi surface wasn't checked. With an eighth of the points on the mesh for the Fermi surface, the resistivity comes out 1% lower, and changes by up to 2% along single directions, and the wire's differs by under 1%. The full mesh's density of states is within 3% of the converged one. The phonons' own mesh wasn't refined. At q = (0, 0, 0.5) and q = (0.5, 0, 0.5) in the reciprocal axes of the cell that is given, where a distortion would double the primitive cell, the phonons are merely interpolated, so an instability there could be missed.", "The remaining notes are on the crystal's structure and ground state.", "The crystal lies 11 meV per atom above another structure of this formula, one built by analogy with a form of LuNiGa, in space group Pnma."]}, "run_times": {"this_property": ["r²SCAN single point, 2 runs (9 atoms): 18 s (96 k-points) and 36 s (637 k-points) on 4 vCPUs (Intel Xeon).", "r²SCAN relaxation (9 atoms, 360 k-points, 8 steps): 57 s on 4 vCPUs (Intel Xeon).", "r²SCAN relaxation (9 atoms, 637 k-points, 5 steps): 12 s on 16 vCPUs (Intel Xeon).", "r²SCAN DFPT electron–phonon coupling with its ground state, Boltzmann resistivity and Eliashberg equations (9 atoms, 324 k-points, 12-point q-mesh, 6,144-point fine k- and q-mesh): 7.1 min on 60 vCPUs (AMD EPYC).", "Together these used 7.2 vCPU-hours."]}}